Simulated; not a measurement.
{"formula": "Mg30ZnFeO32", "space_group": "P4/mmm", "property": "electric field gradients and quadrupole couplings", "method": {"name": "r²SCAN+U (U = 2.5 eV on Fe)", "program": "dft", "known_error": "In our tests on 74 crystals, none a known magnet or with a U, 83 quadrupole couplings lay typically 10% from the measured ones, but small ones can be far off, and in four salts with nearly degenerate d orbitals Fe's Mössbauer splittings were mostly 1.6 to 3 times too large."}, "notes": ["The gradients are for atoms at rest. Vzz is the tensor's principal value of largest size. A coupling is the size of eQVzz/h, for the isotope's tabulated quadrupole moment Q (Stone, IAEA, INDC(NDS)-0833, 2021). A site's number counts its element's sites in the structure's order.", "The gradients are those of the magnetic state, whose order, uneven filling of the orbitals or slight distortion can give a site a gradient or an asymmetry that the structure's symmetry forbids. Where it makes a site's atoms differ, the largest is given. An NQR line leaves out the hyperfine field of that order, which would split it.", "The remaining notes are on the crystal's structure and ground state.", "In our tests on oxides, the gap in r²SCAN with a U missed measured ones by 0.5 eV on average, and was about as often too wide as too narrow.", "r²SCAN+U can choose the wrong magnetic order, or give one to a crystal that really has none."], "caution": "Some of these results are doubtful; see the notes after them.", "values": {"sites": {"Mg1": {"Vzz_1e21_V_per_m2": -0.085, "asymmetry": 0.0, "isotope": "25Mg", "quadrupole_coupling_size_MHz": 0.407, "highest_NQR_line_MHz": 0.122}, "Mg2": {"Vzz_1e21_V_per_m2": 0.1, "asymmetry": 0.0, "isotope": "25Mg", "quadrupole_coupling_size_MHz": 0.482, "highest_NQR_line_MHz": 0.144}, "Mg3": {"Vzz_1e21_V_per_m2": -0.73, "asymmetry": 0.02, "isotope": "25Mg", "quadrupole_coupling_size_MHz": 3.52, "highest_NQR_line_MHz": 1.06}, "Mg4": {"Vzz_1e21_V_per_m2": -0.157, "asymmetry": 0.52, "isotope": "25Mg", "quadrupole_coupling_size_MHz": 0.756, "highest_NQR_line_MHz": 0.216}, "Mg5": {"Vzz_1e21_V_per_m2": -0.11, "asymmetry": 0.7, "isotope": "25Mg", "quadrupole_coupling_size_MHz": 0.531, "highest_NQR_line_MHz": 0.147}, "Mg6": {"Vzz_1e21_V_per_m2": 0.116, "asymmetry": 0.52, "isotope": "25Mg", "quadrupole_coupling_size_MHz": 0.56, "highest_NQR_line_MHz": 0.16}, "Mg7": {"Vzz_1e21_V_per_m2": -0.113, "asymmetry": 0.9, "isotope": "25Mg", "quadrupole_coupling_size_MHz": 0.543, "highest_NQR_line_MHz": 0.146}, "Mg8": {"Vzz_1e21_V_per_m2": 0.125, "asymmetry": 0.53, "isotope": "25Mg", "quadrupole_coupling_size_MHz": 0.6, "highest_NQR_line_MHz": 0.171}, "Zn": {"Vzz_1e21_V_per_m2": 0.69, "asymmetry": 0.0, "Vzz_axis": "along c (towards a neighbouring O)", "isotope": "67Zn", "quadrupole_coupling_size_MHz": 2.04, "highest_NQR_line_MHz": 0.612}, "Fe": {"Vzz_1e21_V_per_m2": 17.8, "asymmetry": 0.0}, "O1": {"Vzz_1e21_V_per_m2": -0.138, "asymmetry": 0.0, "isotope": "17O", "quadrupole_coupling_size_MHz": 0.085, "highest_NQR_line_MHz": 0.026}, "O2": {"Vzz_1e21_V_per_m2": 3.02, "asymmetry": 0.0, "isotope": "17O", "quadrupole_coupling_size_MHz": 1.87, "highest_NQR_line_MHz": 0.561}, "O3": {"Vzz_1e21_V_per_m2": 0.169, "asymmetry": 0.49, "isotope": "17O", "quadrupole_coupling_size_MHz": 0.105, "highest_NQR_line_MHz": 0.03}, "O4": {"Vzz_1e21_V_per_m2": 0.048, "asymmetry": 0.86, "isotope": "17O", "quadrupole_coupling_size_MHz": 0.03, "highest_NQR_line_MHz": 0.008}, "O5": {"Vzz_1e21_V_per_m2": 0.157, "asymmetry": 0.72, "isotope": "17O", "quadrupole_coupling_size_MHz": 0.097, "highest_NQR_line_MHz": 0.027}, "O6": {"Vzz_1e21_V_per_m2": 1.89, "asymmetry": 0.01, "isotope": "17O", "quadrupole_coupling_size_MHz": 1.17, "highest_NQR_line_MHz": 0.351}, "O7": {"Vzz_1e21_V_per_m2": 0.99, "asymmetry": 0.78, "isotope": "17O", "quadrupole_coupling_size_MHz": 0.613, "highest_NQR_line_MHz": 0.168}, "O8": {"Vzz_1e21_V_per_m2": 0.083, "asymmetry": 0.56, "isotope": "17O", "quadrupole_coupling_size_MHz": 0.051, "highest_NQR_line_MHz": 0.015}}}, "structure": {"cell": {"a": 8.43, "c": 8.41}, "sites": [["Mg", "1a", 0, 0, 0], ["Mg", "1b", 0, 0, 0.5], ["Mg", "2e", 0, 0.5, 0.5], ["Mg", "2f", 0, 0.5, 0], ["Mg", "4j", 0.25, 0.25, 0], ["Mg", "4k", 0.2503, 0.2503, 0.5], ["Mg", "8s", 0.2499, 0, 0.2502], ["Mg", "8t", 0.2488, 0.5, 0.2501], ["Zn", "1c", 0.5, 0.5, 0], ["Fe", "1d", 0.5, 0.5, 0.5], ["O", "2g", 0, 0, 0.2496], ["O", "2h", 0.5, 0.5, 0.2528], ["O", "4i", 0, 0.5, 0.249], ["O", "4l", 0.2498, 0, 0], ["O", "4m", 0.2492, 0, 0.5], ["O", "4n", 0.2478, 0.5, 0], ["O", "4o", 0.2431, 0.5, 0.5], ["O", "8r", 0.2505, 0.2505, 0.2498]], "relaxed_in": "r²SCAN+U (U = 2.5 eV on Fe)", "starting_structure": "a calculated one from the Materials Project"}, "ground_state": {"method": "r²SCAN+U", "program": "dft", "energy_above_hull_meV_per_atom": 5, "magnetic_order": "ferromagnetic", "kind_of_order_is_decided_in_this_method": false}, "notes_on_the_results": {"notes": ["Where the asymmetry is near 1, Vzz's sign and axis say little.", "The remaining notes are on the crystal's structure and ground state.", "The lowest calculated mixture of competing phases rests on the fitted energy of Fe, with which that metal's compounds are usually off by 0.1 eV for each of its atoms, and seldom by over 0.3. Alloys and other metal-rich compounds of Fe are left out in r²SCAN+U, and one of them might lower the mixture.", "The magnetic order is undecided, since the lowest states are too close to rank with confidence. The spins lie 8.4 Å or more apart and hardly couple, so they would be paramagnetic at all but the lowest temperatures.", "The electrons with a U may settle in several states, and this is the lowest that a search found in this cell."]}, "run_times": {"this_property": ["r²SCAN+U single point with electric field gradients (64 atoms, 96 k-points, spin-polarised): 1.9 min on 16 vCPUs (Intel Xeon)."]}}